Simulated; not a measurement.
{"formula": "BaZn(CO3)2", "space_group": "R-3", "property": "lattice thermal conductivity", "of": {"temperature_K": 300}, "method": {"name": "harmonic phonons by finite displacements in r²SCAN", "program": "Our DFT code for the forces and phonopy 4.13 for the interpolation, with our own scripts for the force constants and sums", "known_error": "In our tests of r²SCAN, 11 of 136 crystals with a measured structure had an imaginary mode, and in 7 crystals whose lowest mode was at 20i to 73i cm⁻¹, VASP's lay within 9 cm⁻¹ of it."}, "notes": ["The remaining notes are on the crystal's structure and ground state.", "The gap in r²SCAN is typically 20 to 30% too narrow, by our tests."], "caution": "Some of these results are doubtful; see the notes after them.", "values": {"conductivity_W_per_m_K": null}, "structure": {"cell": {"a": 5.015, "c": 17.078}, "sites": [["Ba", "3a", 0, 0, 0], ["Zn", "3b", 0, 0, 0.5], ["C", "6c", 0, 0, 0.2378], ["O", "18f", 0.0442, 0.4673, 0.9069]], "relaxed_in": "r²SCAN", "starting_structure": "a calculated one, made by putting other elements into a structure from the Materials Project or the Crystallography Open Database and relaxing it with the learned potential PET-OMat"}, "ground_state": {"method": "r²SCAN", "program": "our DFT code", "energy_above_hull_meV_per_atom": 25, "magnetic_order": "none"}, "notes_on_the_results": {"notes": ["No conductivity was calculated, since the Boltzmann equation needs every phonon to be real.", "There are imaginary modes at 3 of the 4 wavevectors that were calculated. The lowest calculated mode is 46i cm⁻¹ at Γ. It has 70% of its kinetic energy on O and 26% on Ba. O moves furthest. So the crystal would distort at 0 K, unless zero-point motion prevents it. Heat can make such a structure stable, which harmonic phonons can't show."]}, "run_times": {"this_property": ["Our DFT code, r²SCAN single point, 13 runs (10 atoms, 128 k-points): 8 to 20 s each on 4 vCPUs (AMD EPYC), summing to 3.5 min.", "Our DFT code, r²SCAN single point, 38 runs (20 atoms, 64 k-points): 5 to 13 s each on 16 vCPUs (AMD EPYC), summing to 5.8 min.", "Our DFT code, r²SCAN DFPT permittivity and Born charges with their ground state (10 atoms, 81 k-points, further k-points of its own for the field's response): 7 s on 16 vCPUs (AMD EPYC).", "phonopy, phonon spectrum and thermal properties from given force constants (10 atoms): 4 s on 4 vCPUs (AMD EPYC).", "phonopy, phonon density of states from given force constants (10 atoms): 2 s on 4 vCPUs (AMD EPYC).", "Together these used 1.8 vCPU-hours."]}}